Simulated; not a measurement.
{"subject": "A step of wet etching: the Si–C bond of Si(OH)₃–CH₂Si(OH)₃, attacked in water by HF₂⁻, with 3 further water molecules", "context": "The cluster is a free molecule that stands for one site of SiC or SiCO, with no lattice to hold it. The etchant is met in buffered and dilute HF. Clusters and etchants are crossed systematically, so this needn't be a workable etch, and one step's rate isn't a film's etch rate.", "cluster_smiles": "O[Si](O)(O)[CH2:2][Si:1](O)(O)O", "etchant_smiles": "[F-:3].F", "numbered_atoms": "1 is the centre, 2 leaves it, and 3 or an atom like it attacks. Protons on N, O, S and halogens are free to move, so the names are of the starting forms.", "total_charge": -1, "method": {"search": "A learned potential (OrbMol-v2), with a correction for the solvent that we fitted to DFT, searched at random for the complexes, intermediates and saddles, with protons passing directly or by way of the other molecules. It kept only paths on which the named etchant breaks the named bond, though a water may bind the centre too, and which leave the cluster's other bonds whole. So an attack by another of the molecules, on another bond or on a capping group may be faster. Most of that search ran on a quicker network that we taught to copy the potential, which then refined the lowest. All structures are closed shells, so no path by way of radicals, or of the solid's own electrons and holes, was searched.", "structures_and_vibrations": "B3LYP-D4 in PySCF, in a C-PCM continuum of water with SMD's radii (but at least 2 Å for metals), then converged the lowest candidates, followed each saddle downhill to both its ends by relaxations in short steps, and gave the vibrations, by differences of its forces. Its basis is def2-SVP on H to F, and def2-TZVP on heavier atoms without the main groups' f functions, with diffuse functions on N, chalcogens and halogens. Every structure, vibration and energy here is from DFT or beyond. ", "energies": "Final energies are single points by PySCF, in the def2-TZVPD basis with density fitting, in SMD's continuum of water at 25 °C, with SMD18's radii for Br and I and at least 2 Å for each metal. Elements past Kr have def2's scalar-relativistic core potentials, and there is no other relativity, no spin–orbit coupling and no counterpoise correction. The second continuum is C-PCM, with 1.2 times the van der Waals radii (1.32 Å for H, and at least 2.4 Å for metals) and no surface tensions. The values in a vacuum are on the same structures. There most ions with two or more negative charges don't bind their last electrons, which only the basis holds in. CCSD(T) is a composite estimate of its basis limit in a vacuum, with ωB97M-V's solvation energy added: Hartree–Fock in quadruple zeta, MP2's correlation extrapolated from triple and quadruple zeta (both by PySCF), and Psi4's DLPNO-CCSD(T) less its local MP2 in triple zeta, with its normal cut-offs, but for a tight one on pairs and looser ones on triples. The bases are jun-cc-pV(n+d)Z for H, B to F and Al to Cl, cc-pwCVnZ for the d block, and aug-cc-pwCVnZ less its highest diffuse shell for the heavier p block, with core potentials from Cu on. The d block's outer cores and the heavier p block's d shells are correlated, and other cores are frozen. On 14 small reactions of ours, the local approximation was 0.014 eV (0.6% of their mean size) from canonical CCSD(T) on average, and at most 0.04 eV (3%), and bound every complex a little too weakly.", "charges_and_bond_orders": "Charges, Wiberg's bond orders (both in intrinsic atomic orbitals) and frontier levels are ωB97M-V's in SMD. Atoms are numbered by their lines in that point's own structure, and angles are in degrees.", "free_energies": "A free energy adds to each method's energy the zero-point and thermal terms of a rigid rotor and harmonic oscillator, with Grimme's free-rotor entropy for soft modes, at 1 mol/L. Each state is the lowest arrangement that was found for it, with no symmetry number or entropy of conformers, so values are for one bond. Changes of conformer and of hydrogen bonds, the moves of protons away from an intermediate's centre or within the reactants' and products' complexes, and a metal's uptake of water are all taken to be fast.", "barriers_and_rates": "The barrier is the largest rise in free energy along the path, from the separate reactants, their complex, or any intermediate that is reached before that rise's top. B3LYP-D4, with estimated thermal terms, judges which minima off the path are so reached. But where such a minimum seemed deep enough to raise the barrier, and its way in lay within about 30 kJ/mol of that top, ωB97M-V at 25 °C settles it for all methods. Every method's barrier is along the path that is lowest by ωB97M-V, which needn't be its own lowest. Rates are Eyring's, with no tunnelling or recrossing. The continuum is that of pure water at 25 °C at every temperature, which is a rough stand-in for a hot or concentrated bath, and its own entropy is counted in the energy. Bringing molecules together costs a gas's entropy here, so a barrier from the separate reactants probably grows too fast with temperature, by roughly 15 kJ/mol in 100 K, and these rates give no reliable activation energy."}, "known_errors": "These calculations missed their check against measurements, in every method. On 31 measured rates of molecules in water, ωB97M-V's barriers are 13 kJ/mol (17%) off on average, which is over a hundredfold in rate. It orders 49 of 53 clearly different pairs of molecules' rates rightly, but its differences are about as far off as the measured ones are large. Against 19 etch rates of Si, Ge and their compounds, each taken as one site's barrier, it's 27 kJ/mol (30%) off, and orders only 16 of 21 clear pairs rightly, so it doesn't predict selectivities. Its 22 activation energies are 30 kJ/mol (51%) too low on average. No molecule tested an oxidation, fluoride's attack on Si, or any bond of Si or Ge but Si–O, and nothing tested HfO₂, ZrO₂, a low-k film or any III–V compound but AlN. In our own tests, three new searches in place of the one, with an earlier and less thorough way of following them up, moved 102 barriers by 4 kJ/mol (6%) on average, 13 of them by over 10, and by at most 26. Converging and vibrating the structures again in a triple-zeta basis on every atom moved 21 smaller cases' barriers by 1.2 kJ/mol (1.4%) on average, and by at most 4. The forces leave out the grid's response. Adding it, on a finer grid, moved 34 structures' free energies by 0.3 kJ/mol on average (0.4% of a typical barrier), and by at most 3.", "separate_reactants": {"about": "The zero of every level is the cluster alone at 1 mol/L, and the etchant together with its waters at 1 mol/L, each in the continuum. The etchant's waters are arranged as in a further search, for forms with fewer hydrogen bonds, whose softer vibrations lower the free energy. ", "cluster": {"centre": "Si6", "centre's_charge": 1.86, "centre's_neighbours": [{"atoms": "Si6–C5", "group": "CH₂(Si), which leaves", "length_ang": 1.85, "bond_order": 0.76, "charge": -1.21}, {"atoms": "Si6–O7", "group": "OH", "length_ang": 1.653, "bond_order": 0.73, "charge": -0.91, "hydrogen_bonds_accepted": 1, "angle_from_the_leaving_atom": 104}, {"atoms": "Si6–O8", "group": "OH", "length_ang": 1.646, "bond_order": 0.75, "charge": -0.92, "hydrogen_bonds_accepted": 0, "angle_from_the_leaving_atom": 112}, {"atoms": "Si6–O9", "group": "OH", "length_ang": 1.643, "bond_order": 0.76, "charge": -0.91, "hydrogen_bonds_accepted": 0, "angle_from_the_leaving_atom": 116}], "highest_filled_eV": -10.774, "lowest_empty_eV": 0.57, "imaginary_modes_counted_as_real_per_cm": ["9i"]}, "etchant_with_its_waters": {"molecules": "HF₂⁻ + 3 H₂O", "highest_filled_eV": -11.33, "imaginary_modes_counted_as_real_per_cm": ["52i"]}}, "mechanism": "associative: the centre takes a new group, and the bond breaks afterwards", "lowest_path_found": [{"point": "the reactants' complex", "molecules": "Si₂CH₈O₆ + HF₂⁻ + 3 H₂O", "free_energy_at_25_C_kJ_per_mol": {"ωB97M-V": 15.3, "PBE0-D3(BJ)": 7.2, "r²SCAN-D4": 0.8, "LC-ωPBE-D3(BJ)": 20.7, "ωB97M-V in C-PCM": 8.0}, "energy_without_thermal_terms_by_ωB97M-V_kJ_per_mol": -74.1, "centre": "Si6", "centre's_charge": 1.85, "centre's_neighbours": [{"atoms": "Si6–C5", "group": "CH₂(Si), which leaves", "length_ang": 1.859, "bond_order": 0.74, "charge": -1.22}, {"atoms": "Si6–O7", "group": "OH", "length_ang": 1.655, "bond_order": 0.72, "charge": -0.92, "hydrogen_bonds_accepted": 1, "angle_from_the_leaving_atom": 111}, {"atoms": "Si6–O8", "group": "OH", "length_ang": 1.636, "bond_order": 0.78, "charge": -0.93, "hydrogen_bonds_accepted": 0, "angle_from_the_leaving_atom": 114}, {"atoms": "Si6–O9", "group": "OH", "length_ang": 1.648, "bond_order": 0.75, "charge": -0.93, "hydrogen_bonds_accepted": 0, "angle_from_the_leaving_atom": 110}]}, {"point": "saddle 1", "what": "Between the two ends of its descents, Si6–F10 forms.", "unstable_mode_per_cm": "166i", "that_mode_mostly_changes": ["Si6–F10"], "free_energy_at_25_C_kJ_per_mol": {"ωB97M-V": 64.1, "PBE0-D3(BJ)": 60.9, "r²SCAN-D4": 50.8, "LC-ωPBE-D3(BJ)": 71.4, "ωB97M-V in C-PCM": 58.1}, "energy_without_thermal_terms_by_ωB97M-V_kJ_per_mol": -30.6, "centre": "Si6", "centre's_charge": 1.82, "centre's_neighbours": [{"atoms": "Si6–C5", "group": "CH₂(Si), which leaves", "length_ang": 1.86, "bond_order": 0.76, "charge": -1.19}, {"atoms": "Si6–O7", "group": "OH", "length_ang": 1.673, "bond_order": 0.69, "charge": -0.89, "hydrogen_bonds_accepted": 1, "angle_from_the_leaving_atom": 119}, {"atoms": "Si6–O8", "group": "OH", "length_ang": 1.66, "bond_order": 0.74, "charge": -0.92, "hydrogen_bonds_accepted": 0, "angle_from_the_leaving_atom": 118}, {"atoms": "Si6–O9", "group": "OH", "length_ang": 1.697, "bond_order": 0.64, "charge": -0.89, "hydrogen_bonds_accepted": 1, "angle_from_the_leaving_atom": 100}, {"atoms": "Si6–F10", "group": "F", "length_ang": 2.272, "bond_order": 0.19, "charge": -0.71, "hydrogen_bonds_accepted": 1, "angle_from_the_leaving_atom": 86}]}, {"point": "intermediate 1", "what": "an adduct", "molecules": "Si₂CH₈O₆F⁻ + HF + 3 H₂O", "free_energy_at_25_C_kJ_per_mol": {"ωB97M-V": 38.2, "PBE0-D3(BJ)": 38.6, "r²SCAN-D4": 28.4, "LC-ωPBE-D3(BJ)": 44.4, "ωB97M-V in C-PCM": 34.7}, "energy_without_thermal_terms_by_ωB97M-V_kJ_per_mol": -50.3, "centre": "Si6", "centre's_charge": 1.82, "centre's_neighbours": [{"atoms": "Si6–C5", "group": "CH₂(Si), which leaves", "length_ang": 1.876, "bond_order": 0.74, "charge": -1.19}, {"atoms": "Si6–O7", "group": "OH", "length_ang": 1.694, "bond_order": 0.67, "charge": -0.88, "hydrogen_bonds_accepted": 1, "angle_from_the_leaving_atom": 121}, {"atoms": "Si6–O8", "group": "OH", "length_ang": 1.679, "bond_order": 0.72, "charge": -0.92, "hydrogen_bonds_accepted": 0, "angle_from_the_leaving_atom": 120}, {"atoms": "Si6–O9", "group": "OH", "length_ang": 1.809, "bond_order": 0.48, "charge": -0.81, "hydrogen_bonds_accepted": 1, "angle_from_the_leaving_atom": 92}, {"atoms": "Si6–F10", "group": "F", "length_ang": 1.79, "bond_order": 0.43, "charge": -0.63, "hydrogen_bonds_accepted": 1, "angle_from_the_leaving_atom": 92}]}, {"point": "saddle 2", "what": "Between the two ends of its descents, Si6–C5 breaks and H21 moves from O8 to C5.", "unstable_mode_per_cm": "224i", "that_mode_mostly_changes": ["C5–H21", "C5–Si6"], "free_energy_at_25_C_kJ_per_mol": {"ωB97M-V": 147.5, "PBE0-D3(BJ)": 140.1, "r²SCAN-D4": 124.1, "LC-ωPBE-D3(BJ)": 166.8, "ωB97M-V in C-PCM": 143.4}, "energy_without_thermal_terms_by_ωB97M-V_kJ_per_mol": 55.7, "centre": "Si6", "centre's_charge": 1.94, "centre's_neighbours": [{"atoms": "Si6–C5", "group": "CH₂(Si), which leaves", "length_ang": 2.894, "bond_order": 0.15, "charge": -1.29}, {"atoms": "Si6–O7", "group": "OH", "length_ang": 1.643, "bond_order": 0.74, "charge": -0.91, "hydrogen_bonds_accepted": 1, "angle_from_the_leaving_atom": 85}, {"atoms": "Si6–O8", "group": "OH", "length_ang": 1.639, "bond_order": 0.76, "charge": -0.93, "hydrogen_bonds_accepted": 0, "angle_from_the_leaving_atom": 71}, {"atoms": "Si6–O9", "group": "OH", "length_ang": 1.647, "bond_order": 0.72, "charge": -0.9, "hydrogen_bonds_accepted": 1, "angle_from_the_leaving_atom": 86}, {"atoms": "Si6–F11", "group": "F", "length_ang": 1.633, "bond_order": 0.58, "charge": -0.61, "hydrogen_bonds_accepted": 0, "angle_from_the_leaving_atom": 171}], "other_changing_bonds": [{"atoms": "C5–H21", "length_ang": 1.978, "bond_order": 0.08}]}, {"point": "the products' complex", "molecules": "SiCH₆O₃ + SiH₃O₃F + F⁻ + 3 H₂O", "free_energy_at_25_C_kJ_per_mol": {"ωB97M-V": -81.6, "PBE0-D3(BJ)": -84.6, "r²SCAN-D4": -103.2, "LC-ωPBE-D3(BJ)": -68.9, "ωB97M-V in C-PCM": -93.2}, "energy_without_thermal_terms_by_ωB97M-V_kJ_per_mol": -178.8, "centre": "Si6", "centre's_charge": 1.98, "centre's_neighbours": [{"atoms": "Si6–C5", "group": "CH₃(Si), which leaves", "length_ang": 4.492, "bond_order": 0, "charge": -0.95}, {"atoms": "Si6–O7", "group": "OH", "length_ang": 1.628, "bond_order": 0.77, "charge": -0.94, "hydrogen_bonds_accepted": 0}, {"atoms": "Si6–O8", "group": "OH", "length_ang": 1.628, "bond_order": 0.76, "charge": -0.93, "hydrogen_bonds_accepted": 1}, {"atoms": "Si6–O9", "group": "OH", "length_ang": 1.614, "bond_order": 0.81, "charge": -0.96, "hydrogen_bonds_accepted": 0}, {"atoms": "Si6–F10", "group": "F", "length_ang": 1.614, "bond_order": 0.61, "charge": -0.59, "hydrogen_bonds_accepted": 0}]}], "barrier": {"at_25_C_kJ_per_mol": {"ωB97M-V": 147.5, "PBE0-D3(BJ)": 140.1, "r²SCAN-D4": 124.1, "LC-ωPBE-D3(BJ)": 166.8, "ωB97M-V in C-PCM": 143.4}, "range_over_the_methods_kJ_per_mol": 42.7, "that_range_as_percent_of_ωB97M-V's_barrier": 29, "by_ωB97M-V_it_runs": "from the separate reactants to saddle 2", "its_parts_by_ωB97M-V_kJ_per_mol": {"energy_in_a_vacuum": -30.0, "the_continuum": 85.7, "zero_point_energy": 17.2, "thermal_enthalpy": -13.7, "minus_T_times_entropy": 88.4}, "the_same_rise_by_the_structures'_B3LYP-D4_kJ_per_mol": 147.7}, "rates": [{"celsius": 25, "barrier_by_ωB97M-V_kJ_per_mol": 147.5, "log10_of_the_rate_per_second_with_1_mol_per_L_of_etchant": {"ωB97M-V": -13.1, "PBE0-D3(BJ)": -11.7, "r²SCAN-D4": -8.9, "LC-ωPBE-D3(BJ)": -16.4, "ωB97M-V in C-PCM": -12.3}, "log10_of_the_dilute_rate_constant_from_the_separate_reactants_by_ωB97M-V_L_per_mol_s": -13.1}, {"celsius": 80, "barrier_by_ωB97M-V_kJ_per_mol": 162.6, "log10_of_the_rate_per_second_with_1_mol_per_L_of_etchant": {"ωB97M-V": -11.2, "PBE0-D3(BJ)": -10.1, "r²SCAN-D4": -7.7, "LC-ωPBE-D3(BJ)": -14.0, "ωB97M-V in C-PCM": -10.6}}], "net_reaction": {"about": "That bond's reaction with the neutral reagent, between separate molecules in the continuum with no explicit water, each at 1 mol/L but for water, which is pure. Against eight measured equilibria, ωB97M-V's net reactions are 28 kJ/mol (109%) too favourable for the four in which HF replaces a borate's OH, and 6 (47%) off on average for the rest. Against the NBS tables (Wagman et al., J. Phys. Chem. Ref. Data 11, Suppl. 2, 1982), ωB97M-V in SMD hydrates a lone HF 14 kJ/mol (43%) too weakly, and a water 4 kJ/mol (16%) too strongly, which by itself makes the side with HF too high.", "smiles": "F + O[Si](O)(O)C[Si](O)(O)O >> C[Si](O)(O)O + O[Si](O)(O)F", "free_energy_at_25_C_kJ_per_mol": {"ωB97M-V": -126.7, "PBE0-D3(BJ)": -119.6, "r²SCAN-D4": -132.6, "LC-ωPBE-D3(BJ)": -119.7, "CCSD(T)": -129.5, "ωB97M-V in C-PCM": -127.6}, "energy_without_thermal_terms_by_ωB97M-V_kJ_per_mol": -113.6}, "other_saddles_or_held_points": {"about": "These are the structures' own B3LYP-D4 energies, with no thermal terms, above the reactants' complex. None is on the paths above.", "list": [{"between": ["the reactants' complex", "an adduct"], "is_a_saddle": true, "energy_kJ_per_mol": 86.8, "changing_bonds_ang": ["Si–O 2.26", "F–H 1.12", "F–H 1.17"]}]}, "starts_in_the_search": 8373, "series": ["Si(OH)₃ bound to a bridging C, in which what changes is the group that leaves", "Si(OH)₃–CH₂Si(OH)₃ with each etchant"], "structures_ang": {"the separate cluster": ["O -1.604 1.434 -2.209", "Si -0.582 0.486 -1.341", "O -1.044 -1.072 -1.614", "O 0.937 0.797 -1.904", "C -0.642 0.689 0.497", "Si 0.423 -0.530 1.393", "O 1.918 -0.326 0.718", "O -0.129 -2.071 1.217", "O 0.475 -0.386 3.029", "H -1.413 2.381 -2.287", "H -1.070 -1.414 -2.521", "H 1.656 0.492 -1.321", "H -1.683 0.580 0.847", "H -0.311 1.711 0.750", "H 2.656 -0.885 1.008", "H -0.440 -2.306 0.327", "H 0.852 0.420 3.411"], "the reactants' complex": ["O -0.667 1.782 -0.817", "Si -1.453 1.183 0.504", "O -3.084 1.411 0.376", "O -0.959 2.065 1.795", "C -1.199 -0.642 0.684", "Si 0.492 -1.364 0.958", "O 1.510 -0.971 -0.285", "O 1.199 -0.874 2.349", "O 0.385 -3.001 1.119", "F 0.501 -1.964 -2.504", "F -0.414 -3.786 -1.409", "O 1.728 1.808 2.235", "O 2.134 1.745 -0.440", "O -0.829 0.274 -3.022", "H -0.732 1.242 -1.654", "H -3.410 2.316 0.258", "H 0.000 2.065 2.030", "H -1.600 -1.114 -0.232", "H -1.840 -0.990 1.514", "H 1.222 -1.275 -1.184", "H 1.447 0.078 2.426", "H 0.059 -3.466 0.320", "H -0.014 -2.973 -1.941", "H 2.042 1.909 1.297", "H 2.307 2.348 2.793", "H 1.204 1.976 -0.653", "H 2.099 0.763 -0.450", "H -1.750 0.046 -3.219", "H -0.379 -0.591 -2.851"], "saddle 1": ["O -0.508 0.976 3.139", "Si 0.126 0.697 1.637", "O -0.339 1.977 0.702", "O 1.764 0.721 1.652", "C -0.581 -0.926 1.094", "Si -0.366 -1.481 -0.668", "O 0.773 -0.706 -1.618", "O -0.644 -3.078 -1.026", "O -1.764 -0.814 -1.361", "F 1.563 -2.454 0.037", "F -1.781 2.830 -2.762", "O 2.904 -1.667 2.035", "O 0.756 2.059 -1.761", "O -2.608 1.672 -0.826", "H -0.232 1.778 3.607", "H 0.131 2.087 -0.172", "H 2.247 -0.128 1.851", "H -1.668 -0.876 1.283", "H -0.176 -1.698 1.767", "H 1.661 -1.032 -1.395", "H 0.116 -3.612 -0.741", "H -1.882 -0.970 -2.310", "H -2.171 2.343 -1.933", "H 3.844 -1.692 1.806", "H 2.417 -2.041 1.234", "H 0.778 1.077 -1.840", "H -0.030 2.339 -2.269", "H -1.940 1.898 -0.135", "H -2.391 0.719 -1.026"], "intermediate 1": ["O -0.385 1.208 2.943", "Si 0.217 0.903 1.432", "O -0.348 2.128 0.480", "O 1.855 1.020 1.401", "C -0.394 -0.774 0.959", "Si 0.053 -1.429 -0.741", "O 1.112 -0.582 -1.757", "O -0.603 -2.874 -1.289", "O -1.302 -0.514 -1.516", "F 1.460 -2.330 -0.101", "F -3.512 -0.341 -0.729", "O 3.181 -1.329 1.696", "O 0.764 2.108 -1.986", "O -3.159 2.207 0.298", "H -0.179 2.063 3.350", "H 0.029 2.193 -0.438", "H 2.390 0.201 1.561", "H -1.493 -0.737 1.051", "H -0.032 -1.478 1.726", "H 2.040 -0.839 -1.659", "H -0.068 -3.648 -1.061", "H -1.321 -0.563 -2.483", "H -2.487 -0.451 -1.090", "H 4.073 -1.307 1.318", "H 2.629 -1.792 1.025", "H 0.904 1.128 -2.016", "H 0.115 2.292 -2.681", "H -2.179 2.222 0.353", "H -3.360 1.313 -0.047"], "saddle 2": ["O 0.982 -0.823 1.331", "Si 0.513 0.676 1.913", "O 1.762 1.214 2.900", "O 0.576 1.805 0.680", "C -1.174 0.516 2.443", "Si -2.267 -0.286 -0.114", "O -1.217 -1.545 -0.009", "O -3.491 -0.167 0.969", "O -1.599 1.098 -0.710", "F 2.142 1.559 -1.491", "F -3.118 -0.754 -1.427", "O 2.740 -1.001 -0.734", "O 0.267 0.737 -2.660", "O 0.447 -1.864 -2.206", "H 1.716 -0.888 0.666", "H 1.870 0.745 3.740", "H 1.277 1.764 -0.010", "H -1.332 -0.311 3.156", "H -1.607 1.448 2.848", "H -0.416 -1.389 0.565", "H -2.997 0.119 1.784", "H -0.878 1.498 -0.152", "H -0.510 0.927 -2.067", "H 2.087 -1.450 -1.310", "H 2.686 -0.063 -1.019", "H -0.228 -1.917 -1.489", "H 1.196 1.161 -2.110", "H 0.215 -2.546 -2.855", "H 0.355 -0.263 -2.630"], "the products' complex": ["O -1.118 0.619 1.251", "Si -1.940 -0.445 0.311", "O -3.436 0.259 0.238", "O -1.290 -0.546 -1.205", "C -1.967 -2.159 0.991", "Si 2.071 -1.489 -0.860", "O 0.858 -2.095 -1.760", "O 2.293 0.091 -1.183", "O 1.957 -1.802 0.719", "F 3.354 -2.310 -1.391", "F 1.097 -0.037 2.279", "O -0.168 2.934 0.129", "O 2.315 1.797 0.831", "O 0.061 1.516 -2.238", "H -0.249 0.332 1.684", "H -4.083 -0.115 -0.378", "H -0.903 0.274 -1.628", "H -2.538 -2.831 0.331", "H -2.430 -2.179 1.990", "H -0.014 -1.645 -1.620", "H 2.381 0.748 -0.424", "H 1.609 -1.105 1.371", "H -0.942 -2.554 1.075", "H -0.636 2.200 0.597", "H -0.636 3.750 0.362", "H 1.912 1.174 1.490", "H 1.564 2.379 0.585", "H 0.910 1.067 -2.038", "H -0.033 2.170 -1.508"]}, "run_times": ["search by a learned potential (OrbMol-v2) plus a model of solvation (29 atoms): 983 s on 32 vCPUs (AMD EPYC).", "convergence of saddles, with the descents to their ends, by B3LYP-D4 in C-PCM water, in PySCF, 6 runs (29 atoms): 88 to 884 s each on 16 vCPUs (AMD EPYC, Intel Xeon).", "relaxation of the lowest candidates by B3LYP-D4 in C-PCM water, in PySCF, 3 runs (29 atoms): 461 to 635 s each on 16 vCPUs (AMD EPYC, Intel Xeon).", "vibrations by B3LYP-D4 in C-PCM water, in PySCF, 5 runs (29 atoms): 617 to 773 s each on 32 vCPUs (AMD EPYC).", "search by a learned potential (OrbMol-v2) plus a model of solvation, 3 runs (11 to 17 atoms): 84 to 333 s each on 16 vCPUs (AMD EPYC).", "relaxation of the lowest candidates by B3LYP-D4 in C-PCM water, in PySCF (17 atoms): 227 s on 8 vCPUs (Intel Xeon).", "vibrations by B3LYP-D4 in C-PCM water, in PySCF (17 atoms): 215 s on 16 vCPUs (AMD EPYC).", "relaxation of the lowest candidates by B3LYP-D4 in C-PCM water, in PySCF, 4 runs (2 to 12 atoms): 12 to 105 s each on 4 vCPUs (AMD EPYC).", "vibrations by B3LYP-D4 in C-PCM water, in PySCF, 4 runs (2 to 12 atoms): 7 to 189 s each on 4 vCPUs (AMD EPYC).", "search by a learned potential (OrbMol-v2) plus a model of solvation, 2 runs (2 to 8 atoms): 11 to 142 s each on 4 vCPUs (AMD EPYC).", "def2-TZVPD single points in PySCF, in four functionals in SMD water, and in ωB97M-V also in C-PCM and a vacuum, 5 runs (29 atoms): 517 to 872 s each on 8 vCPUs (AMD EPYC, Intel Xeon).", "def2-TZVPD single points in PySCF, in four functionals in SMD water, and in ωB97M-V also in C-PCM and a vacuum, 5 runs (2 to 17 atoms): 11 to 321 s each on 4 vCPUs (AMD EPYC, Intel Xeon)."]}